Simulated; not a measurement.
{"formula": "BiMg2InO6", "space_group": "R3", "property": "infrared spectrum", "method": {"name": "r²SCAN, from the harmonic vibrations at Γ and the Born charges", "program": "dft", "known_error": "In our tests of r²SCAN on 200 measured infrared and Raman lines of 41 crystals, half of the frequencies were within 1.6% and nine in ten within 7%, soft ones worst, but no intensity was compared with a measurement."}, "notes": ["By symmetry, the optical modes are 9A + 9E, seen in both Raman and infrared spectra.", "Only a few kinds of bond are examined in naming a mode's motion, so it may also stretch others.", "The lines are at their harmonic, transverse frequencies. Stability away from Γ wasn't calculated. Intensities are areas, averaged over directions and for a mole of the formula as it's written. A relative one has the largest as 100. Brackets give the direction of the field that is absorbed. Only the main shares of the kinetic energy are given.", "r²SCAN can greatly overstate the polar distortion of a salt of Pb or Bi, and the frequencies and the static permittivity may then be well off.", "The values leave out spin–orbit coupling.", "The remaining notes are on the crystal's structure and ground state.", "The gap of an oxide of Zn, Cd, In or tetravalent Sn in r²SCAN is often half the real one."], "structure": {"cell": {"a": 5.339, "c": 14.292}, "sites": [["Bi", "3a", 0, 0, 0], ["Mg", "3a", 0, 0, 0.2075], ["Mg", "3a", 0, 0, 0.7063], ["In", "3a", 0, 0, 0.4935], ["O", "9b", 0.0332, 0.3615, 0.2709], ["O", "9b", 0.0457, 0.6826, 0.7693]], "relaxed_in": "r²SCAN", "starting_structure": "a calculated one from the Alexandria database"}, "values": {"infrared_active_lines": 18, "strongest_line_cm-1": 452, "its_intensity_km_per_mol": 2167, "total_intensity_km_per_mol": 6562, "highest_polar_longitudinal_frequency_cm-1": 647, "lines": [{"frequency_cm-1": 157, "symmetry": "A (∥ c)", "relative_intensity": 1, "raman_active": true, "kinetic_energy": "In 57%, Bi 28%"}, {"frequency_cm-1": 178, "symmetry": "E (⊥ c)", "relative_intensity": 3, "raman_active": true, "kinetic_energy": "In 58%, Bi 34%"}, {"frequency_cm-1": 224, "symmetry": "A (∥ c)", "relative_intensity": 20, "raman_active": true, "kinetic_energy": "O 45%, Mg 28%"}, {"frequency_cm-1": 263, "symmetry": "E (⊥ c)", "relative_intensity": 19, "raman_active": true, "kinetic_energy": "O 50%, Mg 33%"}, {"frequency_cm-1": 280, "symmetry": "E (⊥ c)", "relative_intensity": 0, "raman_active": true, "kinetic_energy": "O 76%, Mg 20%"}, {"frequency_cm-1": 300, "symmetry": "E (⊥ c)", "relative_intensity": 4, "raman_active": true, "kinetic_energy": "O 61%, Mg 33%"}, {"frequency_cm-1": 309, "symmetry": "A (∥ c)", "relative_intensity": 33, "raman_active": true, "kinetic_energy": "Mg 58%, O 42%", "motion": "stretches Mg–O"}, {"frequency_cm-1": 348, "symmetry": "A (∥ c)", "relative_intensity": 0, "raman_active": true, "kinetic_energy": "Mg 77%", "motion": "stretches Mg–O"}, {"frequency_cm-1": 358, "symmetry": "E (⊥ c)", "relative_intensity": 24, "raman_active": true, "kinetic_energy": "Mg 51%, O 45%"}, {"frequency_cm-1": 395, "symmetry": "A (∥ c)", "relative_intensity": 0, "raman_active": true, "kinetic_energy": "O 95%"}, {"frequency_cm-1": 405, "symmetry": "E (⊥ c)", "relative_intensity": 29, "raman_active": true, "kinetic_energy": "O 69%, Mg 30%", "motion": "stretches Mg–O"}, {"frequency_cm-1": 442, "symmetry": "A (∥ c)", "relative_intensity": 14, "raman_active": true, "kinetic_energy": "O 91%", "motion": "stretches Mg–O"}, {"frequency_cm-1": 452, "symmetry": "E (⊥ c)", "relative_intensity": 100, "raman_active": true, "kinetic_energy": "O 80%, Mg 18%", "motion": "stretches Mg–O"}, {"frequency_cm-1": 502, "symmetry": "A (∥ c)", "relative_intensity": 17, "raman_active": true, "kinetic_energy": "O 94%", "motion": "stretches Mg–O"}, {"frequency_cm-1": 505, "symmetry": "E (⊥ c)", "relative_intensity": 10, "raman_active": true, "kinetic_energy": "O 97%", "motion": "stretches Bi–O"}, {"frequency_cm-1": 542, "symmetry": "A (∥ c)", "relative_intensity": 15, "raman_active": true, "kinetic_energy": "O 98%", "motion": "stretches Bi–O and Mg–O"}, {"frequency_cm-1": 594, "symmetry": "E (⊥ c)", "relative_intensity": 12, "raman_active": true, "kinetic_energy": "O 97%", "motion": "stretches Bi–O and Mg–O"}, {"frequency_cm-1": 624, "symmetry": "A (∥ c)", "relative_intensity": 0, "raman_active": true, "kinetic_energy": "O 100%", "motion": "stretches Bi–O"}]}, "ground_state": {"method": "r²SCAN", "program": "dft", "energy_above_hull_meV_per_atom": 0, "magnetic_order": "none"}, "notes_on_the_results": {"notes": ["The Born charges, as means over directions and each element's atoms, are 4.51 for Bi, 2.08 for Mg, 3.63 for In and −2.05 for O. A line's dipole needn't follow from the mean Born charges, since their principal values run from −2.68 to −1.53 for O."]}, "run_times": {"this_property": ["r²SCAN DFPT Γ-point phonons, permittivity and Born charges with their ground state (10 atoms, 5×5×5 k-mesh, further k-points of its own for the field's response): 42 s on 16 vCPUs (AMD EPYC)."]}}